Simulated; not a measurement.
{"formula": "VWCr2", "space_group": "Fm-3m", "property": "relaxed structure and formation energy", "method": {"name": "r²SCAN", "program": "dft", "known_error": "On magnetic metals in our tests, it missed measured formation enthalpies by 0.08 eV per atom and volumes by 2% on average. Its competing phases and elements may have used any of our builds. Put on one zero, their energies agreed within 0.13 meV per atom in nine of ten, but about one magnetic run in fifty ended in another state."}, "notes": ["A learned potential took the relaxation's first steps, and DFT finished it. No distortion of lower symmetry was looked for, except any that an order of spins or orbitals brings, so the crystal may be unstable against one.", "The values with spin–orbit coupling rest on a further run, with no atom moved and the spins started along c. All the others leave it out.", "The hull is built from a list of measured and predicted phases of these elements, in the same method. Most of those were relaxed by a learned potential and then loosely by DFT, which in a few left the potential's cell as it was.", "In our tests the cohesive energies of 22 transition metals missed by 0.4 eV per atom on average, and a compound carries its elements' errors in proportion.", "The states at the Fermi level are averaged over about 0.1 eV.", "The formation energy is relative to bcc V, bcc W and antiferromagnetic bcc Cr.", "Our list of phases has no other structure of this formula, so none was compared.", "r²SCAN puts the magnetic metals Cr, Fe and Co too low in energy beside many of their compounds, so one that has been made can seem unstable, most of all where that element is among its competing phases. In our tests, the formation energies of CoSb, Co₂P, Zr₂Co, HfCo₂, FeGe, FeSi and Cr₃Si lay about 0.1 to 0.2 eV per atom above measured ones, but those of Pt's alloys with Cr or Fe (CrPt₃, FePt, FePt₃ and Fe₃Pt) lay about as far below.", "r²SCAN can give a metal moments that are too large, or that the real one lacks, and can choose the wrong order."], "structure": {"cell": {"a": 5.951}, "sites": [["V", "4a", 0, 0, 0], ["W", "4b", 0.5, 0.5, 0.5], ["Cr", "8c", 0.25, 0.25, 0.25]], "relaxed_in": "r²SCAN", "before_relaxation": {"source": "a calculated one from the Alexandria database", "space_group": "Fm-3m", "cell": {"a": 5.951}, "sites": [["V", "4a", 0, 0, 0], ["W", "4b", 0.5, 0.5, 0.5], ["Cr", "8c", 0.25, 0.25, 0.25]]}}, "values": {"formation_energy_eV_per_atom": 0.049, "energy_above_hull_meV_per_atom": 91, "cohesive_energy_eV_per_atom": 4.85, "band_gap_eV": 0.0, "states_at_fermi_level_per_eV_per_atom": 0.51, "unenhanced_sommerfeld_coefficient_mJ_per_K2_per_mol_of_atoms": 1.2, "density_g_per_cm3": 10.68, "volume_Å3_per_atom": 13.17, "magnetic_order": "ferrimagnetic", "kind_of_order_is_decided_in_this_method": true, "net_moment_μB_per_formula_unit": 0.66, "formation_energy_with_spin_orbit_eV_per_atom": 0.056, "band_gap_with_spin_orbit_eV": 0.0, "states_at_fermi_level_with_spin_orbit_per_eV_per_atom": 0.51, "dimensions_of_bonding": 3, "is_polar": false, "nearest_neighbours_Å": {"V–Cr": 2.58, "W–Cr": 2.58}, "neighbours": {"V": "8 Cr at 2.58 Å and 6 W at 2.98 Å", "W": "8 Cr at 2.58 Å and 6 V at 2.98 Å", "Cr": "4 W at 2.58 Å, 4 V at 2.58 Å and 6 Cr at 2.98 Å"}, "lowest_mixture_of_other_formulas": [{"formula": "VW", "space_group": "Imma", "share_of_atoms": 0.5, "formation_energy_eV_per_atom": -0.083, "structure_is_from": "OQMD"}, {"formula": "Cr", "share_of_atoms": 0.5}], "energy_above_that_mixture_meV_per_atom": 91}, "run_times": {"relaxation_and_ground_state": ["The learned potential PET-OMat, first guess at the structure, which DFT may not use (4 atoms): 9 s on 4 vCPUs (AMD EPYC).", "r²SCAN single point, 4 runs (spin-polarised): from 6 s (4 atoms, 6×6×6 k-mesh) to 23 s (8 atoms, 432 k-points, light settings) on 4 vCPUs (AMD EPYC), summing to 55 s.", "r²SCAN relaxation, 2 runs (4 atoms, 9×9×9 k-mesh, spin-polarised): 9 s (5 steps) and 9 s (4 steps) on 4 vCPUs (AMD EPYC).", "r²SCAN relaxation, 2 runs (4 atoms, 16×16×16 k-mesh, spin-polarised, 5 steps): 9 s each on 16 vCPUs (AMD EPYC).", "r²SCAN single point, 12 runs (light settings): from 4 s (4 atoms, 9×9×9 k-mesh, spin-polarised) to 14 s (8 atoms, 432 k-points, spin-polarised) on 4 vCPUs (AMD EPYC), summing to 95 s.", "r²SCAN single point with band energies (4 atoms, 16×16×16 k-mesh, bands at 145 k-points, spin-polarised): 12 s on 4 vCPUs (AMD EPYC).", "r²SCAN single point with density of states (4 atoms, 14×14×14 k-mesh, spin-polarised): 11 s on 4 vCPUs (AMD EPYC).", "r²SCAN+SOC single point with density of states (4 atoms, 14×14×14 k-mesh): 22 s on 16 vCPUs (AMD EPYC).", "Together these used 24 vCPU-minutes."]}}